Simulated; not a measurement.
{"formula": "K2BaCdBiSb", "space_group": "Pmc2_1", "property": "refractive index and optical absorption", "method": {"name": "r²SCAN with spin–orbit coupling, by independent particles, with the shift that would give HSE06's gap without the coupling, and without excitons, local fields or phonons", "program": "dft"}, "notes": ["Optical spectrum by independent particles, in the DFT code with r²SCAN and spin–orbit coupling, on the structure that r²SCAN+rVV10 relaxed, without excitons, local fields or phonons. Each transition is smeared by 0.1 eV, which limits how well an onset is placed.", "The remaining notes are on the crystal's structure and ground state.", "Without spin–orbit coupling, the gap in r²SCAN+rVV10 of a compound of Pb, Bi or Po can be far wider than the real one, as it is in PbTe and Bi₂Te₃.", "With spin–orbit coupling a gap in r²SCAN+rVV10 is usually too narrow, so it needn't be nearer the real one than the gap without."], "caution": "Some of these results are doubtful; see the notes after them.", "values": {"refractive_index_at_589_nm": null, "onset_of_direct_absorption_at_1_per_μm_eV": null}, "structure": {"cell": {"a": 5.097, "b": 9.946, "c": 8.521}, "sites": [["K", "2a", 0, 0.1651, 0], ["K", "2b", 0.5, 0.0762, 0.3187], ["Ba", "2a", 0, 0.4508, 0.3429], ["Cd", "2b", 0.5, 0.3259, 0.691], ["Bi", "2a", 0, 0.1767, 0.6014], ["Sb", "2b", 0.5, 0.3884, 0.0544]], "relaxed_in": "r²SCAN+rVV10", "starting_structure": "a calculated one from the Open Quantum Materials Database"}, "ground_state": {"method": "r²SCAN+rVV10", "program": "dft", "energy_above_hull_meV_per_atom": 0, "magnetic_order": "none"}, "notes_on_the_results": {"notes": ["Since the unshifted direct gap with the coupling is so narrow, none of the figures in these notes is given as a value.", "Every transition is moved up by 0.10 eV, which without the coupling would make the least direct gap 0.43 eV, as in HSE06. The coupling narrows r²SCAN's least direct gap by 0.33 eV, to 0.01 eV, which the shift makes 0.11 eV. It narrows r²SCAN's band gap by 0.33 eV, and the same change turns the 0.43 eV in HSE06 into 0.11 eV.", "Averaged over polarisations, absorption reaches 1 per μm (10⁴ cm⁻¹) at 0.11 eV, which is at the band gap of 0.11 eV, and 10 per μm at 0.14 eV. At 589 nm (2.10 eV) it is 28 per μm.", "Some polarisation reaches 1 per μm at 0.11 eV, and at 0.21 eV all of them do, a spread of 0.10 eV. By axis, it is first reached at 0.11 eV along a, 0.21 eV along b and 0.11 eV along c.", "Up to 7 eV, the mean ε₂, smoothed by 0.1 eV, has a peak of 13 at 2.8 eV.", "With the ions held, the mean permittivity is 147.32 in the static limit, for a long-wave index of 12.14 and a birefringence of 15.233. At 589 nm the mean refractive index is 3.39 (3.33 along a, 3.41 along b and 3.53 along c), with a birefringence of 0.193. That photon's energy lies above the direct gap, so the index there is the real part of a complex one, and can change fast with the wavelength. The mean index doesn't rise from 656 nm to 486, where it is 3.67 and 3.56, so it has no Abbe number.", "Sunlight (AM1.5G) offers 69.0 mA/cm² above the band gap of 0.11 eV, of which a film 500 nm thick on a mirror, with no reflection at its front, absorbs 68.3. With only the radiative loss of a perfect absorber with that gap, the film's efficiency would be 0.2%.", "Without the coupling, by the same functional and shift, absorption would reach 1 per μm at 0.57 eV, which is 0.14 eV above its band gap of 0.43 eV; the spread between polarisations would be 0.31 eV; at 589 nm the absorption would be 30 per μm and the index 3.87; the film's efficiency would be 10.7%.", "The shift exceeds the unshifted direct gap with the coupling, so the strength of the absorption near the edge is uncertain. The coupling could be strong enough here to have inverted the bands, which this crystal's symmetry wouldn't show. If it has, this isn't an ordinary insulator's spectrum. With the coupling the unshifted direct gap is under 0.15 eV. In this sum one k-point at so narrow a gap stands for its whole cell of the mesh, or is missed, so the absorption near the edge and the permittivity can be out several times over."], "on_the_method": {"known_error": "Our tests don't cover a spectrum that fails its checks."}}, "run_times": {"this_property": ["r²SCAN single point, 2 runs (12 atoms): 15 s (24 k-points) and 42 s (90 k-points) on 4 vCPUs (Intel Xeon).", "r²SCAN single point with band energies (12 atoms, 48 k-points, bands at 90 k-points): 15 s on 16 vCPUs (AMD EPYC).", "r²SCAN single point with band energies (12 atoms, 48 k-points, bands at 15 k-points): 42 s on 4 vCPUs (Intel Xeon).", "HSE06 single point (12 atoms, 32 k-points): 12 s on 32 vCPUs (AMD EPYC).", "r²SCAN+SOC single point with band energies (12 atoms, 32 k-points, with a search for the band edges over many further k-points): 34 s on 16 vCPUs (AMD EPYC).", "r²SCAN+SOC ground state and band symmetries (12 atoms, 96 k-points): 5.9 min on 16 vCPUs (Intel Xeon).", "r²SCAN+SOC single point with independent-particle optics (12 atoms, 160 k-points, 1,280-point k-mesh for the optics, 324 bands): 11 min on 16 vCPUs (AMD EPYC).", "r²SCAN single point with independent-particle optics (12 atoms, 160 k-points, 1,280-point k-mesh for the optics, 162 bands): 93 s on 16 vCPUs (AMD EPYC).", "r²SCAN single point with independent-particle optics (12 atoms, 72 k-points, 162 bands, k·p interpolation between the k-points): 3.3 min on 4 vCPUs (Intel Xeon).", "Together these used 5.7 vCPU-hours."]}}